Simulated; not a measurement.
{"formula": "RbZnP3O9", "space_group": "R32", "property": "band gap", "method": {"name": "HSE06, without phonons or spin–orbit coupling, but for the values that name the coupling", "program": "dft"}, "notes": ["Coordinates of k are in the reciprocal axes of the conventional cell."], "structure": {"cell": {"a": 10.273, "c": 7.351}, "sites": [["Rb", "3a", 0, 0, 0], ["Zn", "3b", 0, 0, 0.5], ["P", "9d", 0.4298, 0, 0], ["O", "9e", 0.3422, 0, 0.5], ["O", "18f", 0.0921, 0.9033, 0.3342]], "relaxed_in": "r²SCAN", "starting_structure": "a calculated one from the Materials Cloud three-dimensional crystals database, as copied in the data set Massive Atomic Diversity"}, "values": {"band_gap_eV": 6.92, "gap_type": "indirect", "valence_top_at": "zone-boundary point k = (0.5, 0.5, 0)", "conduction_bottom_at": "Γ", "least_direct_gap_eV": 6.95, "least_direct_gap_at": "Γ", "band_gap_with_spin_orbit_eV": 6.91}, "ground_state": {"method": "r²SCAN", "program": "dft", "energy_above_hull_meV_per_atom": 8, "band_gap_eV": 5.65, "magnetic_order": "none"}, "notes_on_the_results": {"notes": ["The gap with spin–orbit coupling is HSE06's, less the 0.01 eV that the coupling takes from the gap in r²SCAN on this structure.", "The remaining notes are on the crystal's structure and ground state.", "The crystal lies 8 meV per atom above another structure of this formula, one from OQMD in space group R3."], "on_the_method": {"known_error": "In our tests on 19 crystals other than halides to which it gave over 6 eV, HSE06 missed the measured gap, mostly an edge of absorption, by 0.65 eV on average, and was usually too narrow."}}, "run_times": {"this_property": ["HSE06 single point with band energies (14 atoms, 3×3×3 k-mesh, bands at 3 k-points): 19 s on 16 vCPUs (AMD EPYC).", "r²SCAN+SOC single point with band energies (14 atoms, 54 k-points, with a search for the band edges over many further k-points): 30 s on 16 vCPUs (AMD EPYC).", "Together these used 13 vCPU-minutes.", "Of these, the runs added for a study of the band edges with spin–orbit coupling (methods run: r²SCAN+SOC) used 8.0 vCPU-minutes.", "A calculation may also rest on runs that weren't added for it."]}}